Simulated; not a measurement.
{"formula": "LuAu4", "space_group": "I4/m", "property": "Bader charges", "method": {"name": "r²SCAN, with Bader's analysis of the density", "program": "our DFT code", "known_error": "In our tests on over 100 crystals, our DFT code's and VASP's mean charges of an element differed by 0.01 e in the median, and by about 0.3 e at most, in perchlorates, where our DFT code's match a calculation with all the electrons."}, "notes": ["A Bader charge is not an oxidation state: in a salt it's usually smaller, and in an alloy it also counts how the atoms share the space.", "Our own script averages the atoms' charges, and gives any maximum of the density on a bond between two like atoms of a non-metal or metalloid to those atoms.", "Electrons between the atoms, as in an electride, count as an atom's unless the density has a maximum there.", "The values leave out spin–orbit coupling."], "structure": {"cell": {"a": 6.706, "c": 4.122}, "sites": [["Lu", "2a", 0, 0, 0], ["Au", "8h", 0.2, 0.3985, 0]], "relaxed_in": "r²SCAN", "starting_structure": "a calculated one from the Materials Project"}, "values": {"mean_charges_e": {"Lu": 1.81, "Au": -0.45}, "mean_basin_volumes_Å3": {"Lu": 12.9, "Au": 19.9}}, "ground_state": {"method": "r²SCAN", "program": "our DFT code", "energy_above_hull_meV_per_atom": 0, "magnetic_order": "none"}, "run_times": {"this_property": ["Our DFT code, r²SCAN single point with Bader charges (5 atoms, 1,215 k-points): 26 s on 4 vCPUs (AMD EPYC)."]}}